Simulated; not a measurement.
{"formula": "CuAuAl2Te4", "space_group": "I-4", "property": "surface energy and band edges", "of": {"face": "(1 0 1)", "terminations": ["Te, with Al at 0.70 Å beneath it as cut", "Au, with Te at 0.72 Å beneath it as cut"]}, "method": {"name": "r²SCAN+rVV10 on a slab", "program": "dft"}, "notes": ["The cut breaks 4.8 Au–Te (2.72 Å), 2.4 Al–Te (2.64 Å) and 2.4 Cu–Te (2.57 Å) bonds per nm², for the two new faces together.", "The slab's two sides differ, so its energy and stress are their means, and any pair of numbers is in the order of the terminations.", "The slab is bare and stoichiometric. A learned potential (PET-OMat) chose its cut and starting positions, from which r²SCAN+rVV10 relaxed it, with its middle held.", "The values leave out spin–orbit coupling.", "The remaining notes are on the crystal's structure and ground state.", "r²SCAN+rVV10 puts Cu's and Ag's filled d levels too high, so such a compound's gap is typically 0.6 to 1.1 eV too narrow, and can close.", "With spin–orbit coupling a gap in r²SCAN+rVV10 is usually too narrow, so it needn't be nearer the real one than the gap without."], "caution": "Some of these results are doubtful; see the notes after them.", "values": {"mean_surface_energy_J_per_m2": null, "ionisation_energy_eV": null, "electron_affinity_eV": null}, "structure": {"cell": {"a": 6.12, "c": 12.072}, "sites": [["Cu", "2a", 0, 0, 0], ["Au", "2c", 0, 0.5, 0.25], ["Al", "2b", 0, 0, 0.5], ["Al", "2d", 0, 0.5, 0.75], ["Te", "8g", 0.2388, 0.2521, 0.88]], "relaxed_in": "r²SCAN+rVV10", "starting_structure": "a calculated one from the Open Quantum Materials Database", "slab": {"atoms": 32, "thickness_A": 21.8, "surface_cell": {"a": 6.12, "b": 7.43, "gamma": 114.3}}}, "ground_state": {"method": "r²SCAN+rVV10", "program": "dft", "energy_above_hull_meV_per_atom": 24, "magnetic_order": "none"}, "notes_on_the_results": {"notes": ["More than 3.5 Å below the face, neighbouring atoms move 0.5 Å against each other as the slab relaxes, so it may no longer be a piece of this crystal. So its figures are unreliable, and none is given as a value."], "on_the_method": {"known_error": "None applies, since it gives no value."}}, "run_times": {"this_property": ["The learned potential PET-OMat, first guess at the structure, which DFT may not use (8 atoms): 10 s on 4 vCPUs (AMD EPYC).", "The learned potential PET-OMat, screening and relaxations of candidate slabs, 4 runs (at most 128 atoms): from 31 s (1 face) to 4.4 min (14 faces) on 16 vCPUs, summing to 7.6 min.", "r²SCAN+rVV10 single point, 17 runs: from 12 s (8 atoms, 160 k-points) to 1.9 min (40 atoms, 56 k-points, cell with vacuum) on 16 vCPUs (AMD EPYC), summing to 10 min.", "r²SCAN+rVV10 single point, 5 runs: from 12 s (8 atoms, 54 k-points) to 24 s (24 atoms, 4 k-points, cell with vacuum) on 4 vCPUs (AMD EPYC), summing to 91 s.", "r²SCAN+rVV10 relaxation in a fixed cell, 8 runs (cell with vacuum): from 24 s (24 atoms, 9 k-points, 5 steps) to 3.0 min (64 atoms, 8 k-points, 9 steps) on 16 vCPUs (AMD EPYC), summing to 7.5 min.", "r²SCAN+rVV10 single point with band energies, 4 runs (cell with vacuum): from 48 s (32 atoms, 12 k-points, bands at 20 k-points) to 2.9 min (64 atoms, 10 k-points, bands at 17 k-points) on 16 vCPUs (AMD EPYC), summing to 5.8 min.", "r²SCAN+rVV10 single point with band energies, 2 runs (8 atoms, bands at 1 k-point): 8 s (32 k-points) and 10 s (75 k-points) on 4 vCPUs (AMD EPYC).", "HSE06 single point with band energies (8 atoms, 75 k-points, bands at 4 k-points): 38 s on 16 vCPUs (AMD EPYC).", "HSE06 single point, 2 runs (cell with vacuum): 31 s (24 atoms, 4 k-points) and 1.8 min (40 atoms, 3 k-points) on 16 vCPUs (AMD EPYC).", "Together these used 9.2 vCPU-hours.", "These runs were for 5 cuts of its faces together."]}}